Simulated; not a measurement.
{"formula": "K2BaCeBr8", "space_group": "Pmmm", "property": "refractive index and optical absorption", "method": {"name": "r²SCAN+rVV10 by independent particles, moved to HSE06's gap, without excitons, local fields, phonons or spin–orbit coupling", "program": "dft", "known_error": "In our tests on 54 crystals with direct gaps over 1.2 eV, it missed the refractive index measured below the gap by 3% on average, while Abbe numbers were about a quarter too high, and absorption near the edge was often only half the measured."}, "notes": ["The onsets share the error of HSE06's gap. In our three tests on gaps that end in an empty f level, HSE06 without spin–orbit coupling lay 0 to 1.1 eV above the measured optical gap.", "Coordinates of k are in the reciprocal axes of the conventional cell.", "The remaining notes are on the crystal's structure and ground state.", "r²SCAN leaves the 4f electron of trivalent Ce at the Fermi level, which can make an insulator a metal. A partly filled 4f shell has several states in r²SCAN, and a calculation can end in one that is up to 0.1 eV per atom above the lowest."], "caution": "Some of these results are doubtful; see the notes after them.", "values": {"refractive_index_at_long_wavelengths": 2.03, "electronic_permittivity": 4.1, "refractive_index_at_589_nm": 2.35, "refractive_index_at_589_nm_by_polarisation": {"along a": 2.44, "along b": 1.97, "along c": 2.61}, "birefringence_at_long_wavelengths": 0.131, "birefringence_at_589_nm": 0.64, "abbe_number": null, "onset_of_direct_absorption_at_1_per_μm_eV": 1.58, "onset_above_band_gap_eV": 0.5, "onset_of_direct_absorption_at_10_per_μm_eV": 1.98, "direct_absorption_at_589_nm_per_μm": 15, "efficiency_of_an_ideal_solar_cell_0.5_μm_thick_by_direct_absorption_percent": 19.6}, "structure": {"cell": {"a": 5.21, "b": 7.688, "c": 10.365}, "sites": [["K", "2q", 0, 0, 0.2505], ["Ba", "1f", 0.5, 0.5, 0], ["Ce", "1h", 0.5, 0.5, 0.5], ["Br", "2m", 0, 0.2501, 0], ["Br", "2n", 0, 0.2866, 0.5], ["Br", "4v", 0.5, 0.2689, 0.2806]], "relaxed_in": "r²SCAN+rVV10", "starting_structure": "a calculated one from the Alexandria database"}, "ground_state": {"method": "r²SCAN+rVV10", "program": "dft", "energy_above_hull_meV_per_atom": 77, "magnetic_order": "none"}, "notes_on_the_results": {"notes": ["Every transition is moved up by 0.93 eV, which makes the least direct gap 1.27 eV, as in HSE06. The band gap in HSE06 is 1.08 eV, and without phonons nothing is absorbed between the two.", "The transition across r²SCAN+rVV10's least direct gap, at the zone-boundary point k = (0.5, 0, 0), is forbidden or nearly so: its Kane energy 2|p|²/m is under 0.01 eV. No transition at that point up to 3.0 eV higher has a mean Kane energy of 1 eV.", "Direct absorption that is under 1 per μm, but can still matter in a thick piece, begins at the least direct gap of 1.27 eV.", "Some polarisation reaches 1 per μm at 1.56 eV, and at 1.66 eV all of them do, a spread of 0.10 eV. By axis, it is first reached at 1.57 eV along a, 1.66 eV along b and 1.56 eV along c.", "Up to 8 eV, the mean ε₂, smoothed by 0.1 eV, has 6 peaks, of which the lowest in energy and the most prominent are 3.3 at 2.2 eV, 1.8 at 4.5 eV, 0.73 at 5.4 eV and 3.3 at 7.4 eV.", "Light of 589 nm lies above the direct gap, so the index there is the real part of a complex one, which we haven't tested and which can change fast with the wavelength. The mean index doesn't rise from 656 nm to 486, where it is 2.44 and 1.89, so it has no Abbe number.", "Sunlight (AM1.5G) offers 44.6 mA/cm² above the band gap of 1.08 eV, of which a film 500 nm thick on a mirror, with no reflection at its front, absorbs 27.6 by direct transitions. With only the radiative loss of a perfect absorber with that gap, a film's efficiency would be 19.6%. That is as uncertain as the absorption near the edge.", "The shift exceeds the gap that it corrects, so the strength of the absorption near the edge is uncertain. r²SCAN+rVV10 misplaces the f levels of Ce, so the transitions from or to them are unreliable.", "Spin–orbit coupling, which is left out, narrows the band gap by 0.06 eV, and may move the onsets by as much.", "The remaining notes are on the crystal's structure and ground state.", "The crystal's relaxation began in space group P2/m with 12 atoms in the primitive cell, and ended within 0.03 Å of the higher symmetry of space group Pmmm.", "In r²SCAN+rVV10, a gap as narrow as this crystal's is often half the real one, or less.", "Its Ce comes out tetravalent, with no moment, which is doubtful in a compound without N, O, F or Cl: in our tests Ce was trivalent in all 30 such compounds that had a gap and a measured structure, though most of their formulas ask for that. So the real crystal, if it exists, may have moments on Ce, and then a narrower gap or none, whatever the method's usual error."]}, "run_times": {"this_property": ["HSE06 single point with band energies (12 atoms, 40 k-points, bands at 5 k-points): 2.7 min on 32 vCPUs (Intel Xeon).", "r²SCAN+rVV10 single point with independent-particle optics (12 atoms, 84 k-points, 136 bands, k·p interpolation between the k-points): 31 s on 16 vCPUs (Intel Xeon).", "r²SCAN+rVV10 single point with independent-particle optics (12 atoms, 84 k-points, 1 k-point for the optics, 34 empty bands): 33 s on 16 vCPUs (Intel Xeon).", "Together these used 1.7 vCPU-hours."]}}